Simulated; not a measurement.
{"formula": "SrNpF6", "space_group": "Fm-3m", "property": "Bader charges", "method": {"name": "r²SCAN+U (U = 1 eV on Np), with Bader's analysis of the density", "program": "our DFT code", "known_error": "In our tests on over 100 crystals, our DFT code's and VASP's mean charges of an element differed by 0.01 e in the median, and by about 0.3 e at most, in perchlorates, where our DFT code's match a calculation with all the electrons."}, "notes": ["A Bader charge is not an oxidation state: in a salt it's usually smaller, and in an alloy it also counts how the atoms share the space.", "Our own script averages the atoms' charges, and gives any maximum of the density on a bond between two like atoms of a non-metal or metalloid to those atoms.", "The values leave out spin–orbit coupling.", "The remaining notes are on the crystal's structure and ground state.", "The ground state's moments on neptunium are the spins alone, without the orbital moments that spin–orbit coupling brings. The real moments on neptunium, and their order, may be quite different, or they may vanish.", "With spin–orbit coupling a gap in r²SCAN+U is usually too narrow, so it needn't be nearer the real one than the gap without.", "r²SCAN+U can choose the wrong magnetic order, or give one to a crystal that really has none."], "caution": "The crystal's structure or ground state is in some doubt; see the notes after the results.", "structure": {"cell": {"a": 9.178}, "sites": [["Sr", "4a", 0, 0, 0], ["Np", "4b", 0.5, 0.5, 0.5], ["F", "24e", 0.2631, 0, 0]], "relaxed_in": "r²SCAN+U (U = 1 eV on Np)", "starting_structure": "a calculated one from the Open Quantum Materials Database"}, "values": {"mean_charges_e": {"Sr": 1.76, "Np": 2.83, "F": -0.77}, "mean_basin_volumes_Å3": {"Sr": 17.9, "Np": 17.0, "F": 18.6}}, "ground_state": {"method": "r²SCAN+U", "program": "our DFT code", "energy_above_hull_meV_per_atom": 93, "magnetic_order": "ferromagnetic", "kind_of_order_is_decided_in_this_method": false}, "notes_on_the_results": {"notes": ["The basins leave out 24% of the cell, where the density is under 0.001 electrons per bohr³.", "The remaining notes are on the crystal's structure and ground state.", "The crystal lies 93 meV per atom above another structure of this formula, one from our own calculations in space group P2_1/m.", "The magnetic order is undecided, since the lowest states are too close to rank with confidence."]}, "run_times": {"this_property": ["Our DFT code, r²SCAN+U single point with Bader charges (8 atoms, 6×6×6 k-mesh, spin-polarised): 12 s on 4 vCPUs (AMD EPYC)."]}}